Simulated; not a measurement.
{"formula": "Sc3NiSi3", "space_group": "Pnma", "property": "Bader charges", "method": {"name": "r²SCAN, with Bader's analysis of the density", "program": "our DFT code", "known_error": "In our tests on over 100 crystals, our DFT code's and VASP's mean charges of an element differed by 0.01 e in the median, and by about 0.3 e at most, in perchlorates, where our DFT code's match a calculation with all the electrons."}, "notes": ["Sites are numbered by element in the order of the structure's list, and are given only where an element's atoms differ by 0.05 e or more.", "A Bader charge is not an oxidation state: in a salt it's usually smaller, and in an alloy it also counts how the atoms share the space.", "Our own script averages the atoms' charges, and gives any maximum of the density on a bond between two like atoms of a non-metal or metalloid to those atoms.", "Electrons between the atoms, as in an electride, count as an atom's unless the density has a maximum there."], "caution": "The crystal's structure or ground state is in some doubt; see the notes after the results.", "values": {"mean_charges_e": {"Sc": 1.49, "Ni": -0.78, "Si": -1.23}, "charges_of_unlike_sites_e": {"Sc1": 1.5, "Sc2": 1.45, "Sc3": 1.51, "Si1": -1.56, "Si2": -1.02, "Si3": -1.1}, "mean_basin_volumes_Å3": {"Sc": 11.4, "Ni": 16.4, "Si": 21.7}}, "structure": {"cell": {"a": 11.638, "b": 3.984, "c": 9.977}, "sites": [["Sc", "4c", 0.0268, 0.25, 0.1192], ["Sc", "4c", 0.0977, 0.25, 0.42], ["Sc", "4c", 0.3021, 0.25, 0.1608], ["Ni", "4c", 0.1794, 0.25, 0.8859], ["Si", "4c", 0.0429, 0.25, 0.6973], ["Si", "4c", 0.3228, 0.25, 0.5061], ["Si", "4c", 0.3393, 0.25, 0.7492]], "relaxed_in": "r²SCAN", "starting_structure": "a guess, made by putting other elements into another crystal's structure, and relaxing or resizing it with learned potentials"}, "ground_state": {"method": "r²SCAN", "program": "our DFT code", "energy_above_hull_meV_per_atom": 19, "magnetic_order": "ferromagnetic", "kind_of_order_is_decided_in_this_method": false}, "notes_on_the_results": {"notes": ["The remaining notes are on the crystal's structure and ground state.", "The crystal lies 19 meV per atom above another structure of this formula, one from the Materials Project in space group C2/m.", "The magnetic order is undecided, since the lowest states are too close to rank with confidence. DFT often gives a metal weak moments that the real one lacks, so this one's may not be real."]}, "run_times": {"this_property": ["Our DFT code, r²SCAN single point with Bader charges (28 atoms, 216 k-points, spin-polarised): 2.7 min on 16 vCPUs (Intel Xeon)."]}}